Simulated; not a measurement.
{"formula": "HfZr5", "space_group": "P6/mmm", "property": "electric field gradients and quadrupole couplings", "method": {"name": "r²SCAN", "program": "dft", "known_error": "In our tests on 74 crystals, 83 quadrupole couplings of various elements lay typically 10% from the measured ones, and within 25% four times in five, though small ones can be far off."}, "notes": ["The gradients are for atoms at rest. Vzz is the tensor's principal value of largest size. A coupling is the size of eQVzz/h, for the isotope's tabulated quadrupole moment Q (Stone, IAEA, INDC(NDS)-0833, 2021). A site's number counts its element's sites in the structure's order.", "Spin–orbit coupling is left out, which can move the gradients at and beside Hf. In our tests it moved some heavy elements' by next to nothing, and Bi's in Bi₂Se₃ by over half."], "caution": "Some of these results are doubtful; see the notes after them.", "values": {"sites": {"Hf": {"Vzz_1e21_V_per_m2": -5.56, "asymmetry": 0.0, "Vzz_axis": "along c (towards a neighbouring Zr)", "isotope": "177Hf", "quadrupole_coupling_size_MHz": 453, "highest_NQR_line_MHz": 97.0}, "Zr1": {"Vzz_1e21_V_per_m2": -2.72, "asymmetry": 0.0, "isotope": "91Zr", "quadrupole_coupling_size_MHz": 11.6, "highest_NQR_line_MHz": 3.47}, "Zr2": {"Vzz_1e21_V_per_m2": -5.48, "asymmetry": 0.0, "isotope": "91Zr", "quadrupole_coupling_size_MHz": 23.3, "highest_NQR_line_MHz": 7.0}}}, "structure": {"cell": {"a": 5.026, "c": 6.282}, "sites": [["Hf", "1a", 0, 0, 0], ["Zr", "1b", 0, 0, 0.5], ["Zr", "4h", "1/3", "2/3", 0.2486]], "relaxed_in": "r²SCAN", "starting_structure": "a calculated one from the Alexandria database"}, "ground_state": {"method": "r²SCAN", "program": "dft", "energy_above_hull_meV_per_atom": 1, "magnetic_order": "none"}, "notes_on_the_results": {"notes": ["At Zr1 and Zr2, a coarser mesh of k-points may change the gradient by up to a quarter, or by 0.04 × 10²¹ V/m² where it is small."]}, "run_times": {"this_property": ["r²SCAN single point with electric field gradients, 2 runs (6 atoms): 13 s (1,690 k-points) and 21 s (3,328 k-points) on 4 vCPUs (AMD EPYC)."]}}